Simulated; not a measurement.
{"series": "Ions by the loss of O from WOFₙ, in the gas", "what_changes": "the number of F ligands, n", "about": "These values are gathered from the members' own records, and the series may have further members that aren't given here. A pair of members is compared in the methods that have both. The methods disagree on it if two put it in opposite orders, each by more than any stated margin, and it's otherwise too close to tell if one is within that margin. Signs are counted likewise. A percentage is null where the mean size is within the margin. Agreement between methods doesn't show that they're right.", "quantities": [{"quantity": "the threshold at 0 K of dissociative attachment, with the electron on what is lost, in eV", "methods_and_checks": ["A threshold is the least energy that an electron has to bring for the parts at rest, with no barrier or resonance calculated, and a negative one means that the step gives out energy. Single points in PySCF, in a triple-zeta basis with diffuse functions (quadruple zeta for CCSD(T)), on ωB97X-D3(BJ) structures, with a shared spin–orbit shift and, unless the value is vertical, zero-point energy. A member may never have been made. Each ion has the lowest form that any start reached. Other isomers weren't searched for, and may lie lower. Thresholds of attachment aren't checked against measurements."], "members": [{"member": "e⁻ + WO → W + O⁻", "note": "The methods disagree on the spin of WO: the singlet is lower in r²SCAN-D4, by up to 0.03 eV. The relaxed WO is taken as the triplet in every method. CCSD(T) is unsure, since its triples move it by 0.64 eV for this value. Its own record has more doubts.", "ωB97M-V": 5.84, "PBE0-D3(BJ)": 5.44, "r²SCAN-D4": 5.44, "B2GP-PLYP-D3(BJ)": 6.26, "CCSD(T)": 6.01}, {"member": "e⁻ + WOF → WF + O⁻", "ωB97M-V": 6.16, "PBE0-D3(BJ)": 6.17, "r²SCAN-D4": 6.34, "B2GP-PLYP-D3(BJ)": 6.58, "CCSD(T)": 6.4}, {"member": "e⁻ + WOF2 → WF2 + O⁻", "note": "The methods disagree on the spin of WF2: the singlet is lower in r²SCAN-D4, by up to 0.13 eV. The relaxed WF2 is taken as the triplet in every method. The methods disagree on the spin of WF2: the quintet is lower in r²SCAN-D4, by up to 0.09 eV. The relaxed WF2 is taken as the triplet in every method. Its own record has more doubts.", "ωB97M-V": 5.75, "PBE0-D3(BJ)": 6.03, "r²SCAN-D4": 6.43, "B2GP-PLYP-D3(BJ)": 6.24, "CCSD(T)": 6.13}, {"member": "e⁻ + WOF4 → WF4 + O⁻", "ωB97M-V": 5.4, "PBE0-D3(BJ)": 5.74, "r²SCAN-D4": 6.03, "B2GP-PLYP-D3(BJ)": 5.96, "CCSD(T)": 5.74}], "agreement": {"margin": 0.05, "all methods": {"on_each_member's_sign": {"agree": 4, "disagree": 0}, "on_each_pair's_order": {"agree": 3, "disagree": 3}}, "PBE0-D3(BJ) against ωB97M-V": {"on_each_member's_sign": {"agree": 4, "disagree": 0}, "on_each_pair's_order": {"agree": 4, "disagree": 2}, "mean_difference": 0.0575, "mean_absolute_difference_as_percent_of_the_mean_size": 4.4, "mean_absolute_difference_in_changes_between_members_as_percent_of_their_mean_size": 105.1}, "r²SCAN-D4 against ωB97M-V": {"on_each_member's_sign": {"agree": 4, "disagree": 0}, "on_each_pair's_order": {"agree": 3, "disagree": 3}, "mean_difference": 0.272, "mean_absolute_difference_as_percent_of_the_mean_size": 8.2, "mean_absolute_difference_in_changes_between_members_as_percent_of_their_mean_size": 155.7}, "B2GP-PLYP-D3(BJ) against ωB97M-V": {"on_each_member's_sign": {"agree": 4, "disagree": 0}, "on_each_pair's_order": {"agree": 5, "disagree": 0, "too_close_to_tell": 1}, "mean_difference": 0.472, "mean_absolute_difference_as_percent_of_the_mean_size": 8.2, "mean_absolute_difference_in_changes_between_members_as_percent_of_their_mean_size": 20.7}, "CCSD(T) against ωB97M-V": {"on_each_member's_sign": {"agree": 4, "disagree": 0}, "on_each_pair's_order": {"agree": 5, "disagree": 1}, "mean_difference": 0.282, "mean_absolute_difference_as_percent_of_the_mean_size": 4.9, "mean_absolute_difference_in_changes_between_members_as_percent_of_their_mean_size": 30.8}}}, {"quantity": "the threshold at 0 K of dissociative ionisation, in eV", "methods_and_checks": ["A threshold is the least energy that an electron has to bring for the parts at rest, with no barrier or resonance calculated, and a negative one means that the step gives out energy. Single points in PySCF, in a triple-zeta basis with diffuse functions (quadruple zeta for CCSD(T)), on ωB97X-D3(BJ) structures, with a shared spin–orbit shift and, unless the value is vertical, zero-point energy. A member may never have been made. Each ion has the lowest form that any start reached. Other isomers weren't searched for, and may lie lower. The check that follows covers only the members that are marked as within it. On 16 measured thresholds of dissociative ionisation (of halomethanes, three hydrides and three carbonyls), ωB97M-V is off by a mean of 0.25 eV (2.1%), which passes the limit of 3% that was set beforehand, as do its trends."], "members": [{"member": "e⁻ + WO → W⁺ + O + 2 e⁻", "note": "The methods disagree on the spin of WO: the singlet is lower in r²SCAN-D4, by up to 0.03 eV. The relaxed WO is taken as the triplet in every method. CCSD(T) is unsure, since its triples move it by 0.89 eV for this value. Its own record has more doubts.", "ωB97M-V": 14.89, "PBE0-D3(BJ)": 14.62, "r²SCAN-D4": 14.85, "B2GP-PLYP-D3(BJ)": 15.16, "CCSD(T)": 15.04}, {"member": "e⁻ + WOF → WF⁺ + O + 2 e⁻", "ωB97M-V": 15.6, "PBE0-D3(BJ)": 15.62, "r²SCAN-D4": 15.92, "B2GP-PLYP-D3(BJ)": 15.89, "CCSD(T)": 15.8}, {"member": "e⁻ + WOF2 → WF2⁺ + O + 2 e⁻", "note": "CCSD(T) is unsure, since its triples move it by 0.63 eV for this value.", "ωB97M-V": 15.98, "PBE0-D3(BJ)": 15.76, "r²SCAN-D4": 16.04, "B2GP-PLYP-D3(BJ)": 16.19, "CCSD(T)": 16.06}, {"member": "e⁻ + WOF4 → WF4⁺ + O + 2 e⁻", "ωB97M-V": 15.94, "PBE0-D3(BJ)": 15.92, "r²SCAN-D4": 16.22, "B2GP-PLYP-D3(BJ)": 16.29, "CCSD(T)": 16.23}], "agreement": {"margin": 0.05, "all methods": {"on_each_member's_sign": {"agree": 4, "disagree": 0}, "on_each_pair's_order": {"agree": 5, "disagree": 0, "too_close_to_tell": 1}}, "PBE0-D3(BJ) against ωB97M-V": {"on_each_member's_sign": {"agree": 4, "disagree": 0}, "on_each_pair's_order": {"agree": 5, "disagree": 0, "too_close_to_tell": 1}, "mean_difference": -0.123, "mean_absolute_difference_as_percent_of_the_mean_size": 0.8, "mean_absolute_difference_in_changes_between_members_as_percent_of_their_mean_size": 29.6}, "r²SCAN-D4 against ωB97M-V": {"on_each_member's_sign": {"agree": 4, "disagree": 0}, "on_each_pair's_order": {"agree": 5, "disagree": 0, "too_close_to_tell": 1}, "mean_difference": 0.155, "mean_absolute_difference_as_percent_of_the_mean_size": 1.1, "mean_absolute_difference_in_changes_between_members_as_percent_of_their_mean_size": 36.0}, "B2GP-PLYP-D3(BJ) against ωB97M-V": {"on_each_member's_sign": {"agree": 4, "disagree": 0}, "on_each_pair's_order": {"agree": 5, "disagree": 0, "too_close_to_tell": 1}, "mean_difference": 0.28, "mean_absolute_difference_as_percent_of_the_mean_size": 1.8, "mean_absolute_difference_in_changes_between_members_as_percent_of_their_mean_size": 12.2}, "CCSD(T) against ωB97M-V": {"on_each_member's_sign": {"agree": 4, "disagree": 0}, "on_each_pair's_order": {"agree": 5, "disagree": 0, "too_close_to_tell": 1}, "mean_difference": 0.18, "mean_absolute_difference_as_percent_of_the_mean_size": 1.2, "mean_absolute_difference_in_changes_between_members_as_percent_of_their_mean_size": 18.8}}}, {"quantity": "the threshold at 0 K of dissociative attachment, with the electron on what remains, in eV", "methods_and_checks": ["A threshold is the least energy that an electron has to bring for the parts at rest, with no barrier or resonance calculated, and a negative one means that the step gives out energy. Single points in PySCF, in a triple-zeta basis with diffuse functions (quadruple zeta for CCSD(T)), on ωB97X-D3(BJ) structures, with a shared spin–orbit shift and, unless the value is vertical, zero-point energy. A member may never have been made. Each ion has the lowest form that any start reached. Other isomers weren't searched for, and may lie lower. Thresholds of attachment aren't checked against measurements."], "members": [{"member": "e⁻ + WO → W⁻ + O", "note": "The methods disagree on the spin of WO: the singlet is lower in r²SCAN-D4, by up to 0.03 eV. The relaxed WO is taken as the triplet in every method. The spin–orbit shift, which is only rough for a transition metal's ions, is 0.15 eV for this value.", "ωB97M-V": 6.25, "PBE0-D3(BJ)": 6.05, "r²SCAN-D4": 6.23, "B2GP-PLYP-D3(BJ)": 6.62, "CCSD(T)": 6.31}, {"member": "e⁻ + WOF → WF⁻ + O", "ωB97M-V": 6.27, "PBE0-D3(BJ)": 6.5, "r²SCAN-D4": 6.86, "B2GP-PLYP-D3(BJ)": 6.71, "CCSD(T)": 6.45}, {"member": "e⁻ + WOF2 → WF2⁻ + O", "note": "The methods disagree on the spin of WF2⁻: the doublet is lower in r²SCAN-D4, by up to 0.04 eV. The relaxed WF2⁻ is taken as the quartet in every method.", "ωB97M-V": 6.27, "PBE0-D3(BJ)": 6.33, "r²SCAN-D4": 6.84, "B2GP-PLYP-D3(BJ)": 6.66, "CCSD(T)": 6.45}, {"member": "e⁻ + WOF4 → WF4⁻ + O", "note": "CCSD(T) is unsure, since its triples move it by 0.65 eV for this value.", "ωB97M-V": 4.84, "PBE0-D3(BJ)": 5.12, "r²SCAN-D4": 5.6, "B2GP-PLYP-D3(BJ)": 5.34, "CCSD(T)": 5.08}], "agreement": {"margin": 0.05, "all methods": {"on_each_member's_sign": {"agree": 4, "disagree": 0}, "on_each_pair's_order": {"agree": 3, "disagree": 0, "too_close_to_tell": 3}}, "PBE0-D3(BJ) against ωB97M-V": {"on_each_member's_sign": {"agree": 4, "disagree": 0}, "on_each_pair's_order": {"agree": 3, "disagree": 0, "too_close_to_tell": 3}, "mean_difference": 0.0925, "mean_absolute_difference_as_percent_of_the_mean_size": 3.3, "mean_absolute_difference_in_changes_between_members_as_percent_of_their_mean_size": 37.4}, "r²SCAN-D4 against ωB97M-V": {"on_each_member's_sign": {"agree": 4, "disagree": 0}, "on_each_pair's_order": {"agree": 3, "disagree": 0, "too_close_to_tell": 3}, "mean_difference": 0.475, "mean_absolute_difference_as_percent_of_the_mean_size": 8.2, "mean_absolute_difference_in_changes_between_members_as_percent_of_their_mean_size": 54.8}, "B2GP-PLYP-D3(BJ) against ωB97M-V": {"on_each_member's_sign": {"agree": 4, "disagree": 0}, "on_each_pair's_order": {"agree": 3, "disagree": 0, "too_close_to_tell": 3}, "mean_difference": 0.425, "mean_absolute_difference_as_percent_of_the_mean_size": 7.2, "mean_absolute_difference_in_changes_between_members_as_percent_of_their_mean_size": 10.2}, "CCSD(T) against ωB97M-V": {"on_each_member's_sign": {"agree": 4, "disagree": 0}, "on_each_pair's_order": {"agree": 3, "disagree": 0, "too_close_to_tell": 3}, "mean_difference": 0.165, "mean_absolute_difference_as_percent_of_the_mean_size": 2.8, "mean_absolute_difference_in_changes_between_members_as_percent_of_their_mean_size": 12.5}}}]}